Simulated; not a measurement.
{"formula": "WFe5Al2", "space_group": "I4/mmm", "property": "altermagnetism and spin splitting", "method": {"name": "r²SCAN", "program": "dft", "known_error": "Its classing of a given order agreed with a second analysis for all 137 antiferromagnets in our tests, so it is as sure as the calculated order and structure."}, "notes": ["These values belong to the calculated collinear order, which may well not be the real one, and another order would have others.", "The values leave out spin–orbit coupling.", "The remaining notes are on the crystal's structure and ground state.", "r²SCAN puts the magnetic metals Cr, Fe and Co too low in energy beside many of their compounds, so one that has been made can seem unstable, most of all where that element is among its competing phases.", "r²SCAN can give a metal moments that are too large, or that the real one lacks, and can choose the wrong order."], "caution": "The crystal's structure or ground state is in some doubt; see the notes after the results.", "values": {"is_altermagnet": false, "largest_spin_moment_within_a_sphere_μB": 2.86}, "structure": {"cell": {"a": 4.206, "c": 11.44}, "sites": [["W", "2a", 0, 0, 0], ["Fe", "2b", 0, 0, 0.5], ["Fe", "8g", 0, 0.5, 0.1238], ["Al", "4e", 0, 0, 0.2513]], "relaxed_in": "r²SCAN", "starting_structure": "a calculated one from the Alexandria database"}, "ground_state": {"method": "r²SCAN", "program": "dft", "energy_above_hull_meV_per_atom": 148, "magnetic_order": "antiferromagnetic", "kind_of_order_is_decided_in_this_method": false}, "notes_on_the_results": {"notes": ["In the calculated order, spins are opposed in 1/4 of the Fe1–Fe2 pairs at 2.54 Å and in half of the Fe2–Fe2 pairs at 2.83 Å. An element's sites are numbered as they come in the structure. The real crystal's pattern can be another.", "It isn't an altermagnet, since a translation takes one spin's atoms to the other's, which makes the two spins' bands the same at every k-point. None of the orders that were searched is one.", "The remaining notes are on the crystal's structure and ground state.", "The magnetic order is undecided, since the lowest states are too close to rank with confidence.", "In its magnetic order, a distortion strains the crystal by up to 0.9% and shifts atoms by up to 0.03 Å, which is averaged out in the structure that is given."]}}